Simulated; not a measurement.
{"formula": "RbKCo2Br6", "space_group": "C2/c", "property": "electric field gradients and quadrupole couplings", "method": {"name": "r²SCAN+U+rVV10 (U = 2.3 eV on Co)", "program": "dft", "known_error": "In our tests on 74 crystals, none a known magnet or with a U, 83 quadrupole couplings lay typically 10% from the measured ones, but small ones can be far off, and in four salts with nearly degenerate d orbitals Fe's Mössbauer splittings were mostly 1.6 to 3 times too large."}, "notes": ["The gradients are for atoms at rest. Vzz is the tensor's principal value of largest size. A coupling is the size of eQVzz/h, for the isotope's tabulated quadrupole moment Q (Stone, IAEA, INDC(NDS)-0833, 2021). A site's number counts its element's sites in the structure's order.", "The gradients are those of the magnetic state, whose order, uneven filling of the orbitals or slight distortion can give a site a gradient or an asymmetry that the structure's symmetry forbids. Where it makes a site's atoms differ, the largest is given. An NQR line leaves out the hyperfine field of that order, which would split it.", "The remaining notes are on the crystal's structure and ground state.", "In our tests on five chlorides and bromides, the gap in r²SCAN with a U was up to 1.5 eV too narrow.", "r²SCAN+U+rVV10 can choose the wrong magnetic order, or give one to a crystal that really has none."], "caution": "Some of these results are doubtful; see the notes after them.", "values": {"sites": {"Rb": {"Vzz_1e21_V_per_m2": -2.31, "asymmetry": 0.98, "isotope": "87Rb", "quadrupole_coupling_size_MHz": 7.46, "highest_NQR_line_MHz": 4.29}, "K": {"Vzz_1e21_V_per_m2": -0.63, "asymmetry": 0.13, "isotope": "39K", "quadrupole_coupling_size_MHz": 0.919, "highest_NQR_line_MHz": 0.461}, "Co": {"Vzz_1e21_V_per_m2": 0.43, "asymmetry": 0.3, "isotope": "59Co", "quadrupole_coupling_size_MHz": 4.38, "highest_NQR_line_MHz": 0.931}, "Br1": {"Vzz_1e21_V_per_m2": 21.0, "asymmetry": 0.12, "Vzz_axis": "towards a neighbouring Co", "isotope": "79Br", "quadrupole_coupling_size_MHz": 157, "highest_NQR_line_MHz": 78.6}, "Br2": {"Vzz_1e21_V_per_m2": 21.0, "asymmetry": 0.2, "Vzz_axis": "towards a neighbouring Co", "isotope": "79Br", "quadrupole_coupling_size_MHz": 156, "highest_NQR_line_MHz": 78.7}, "Br3": {"Vzz_1e21_V_per_m2": 20.2, "asymmetry": 0.75, "Vzz_axis": "at 29° to its shortest bond (to Co)", "isotope": "79Br", "quadrupole_coupling_size_MHz": 151, "highest_NQR_line_MHz": 82.3}}}, "structure": {"cell": {"a": 14.519, "b": 12.748, "c": 7.571, "beta": 105.9}, "sites": [["Rb", "4e", 0, 0.1816, 0.25], ["K", "4e", 0, 0.6083, 0.25], ["Co", "8f", 0.2123, 0.0864, 0.7448], ["Br", "8f", 0.1176, 0.4118, 0.1687], ["Br", "8f", 0.1593, 0.2585, 0.6498], ["Br", "8f", 0.1378, 0.039, -0.0051]], "relaxed_in": "r²SCAN+U+rVV10 (U = 2.3 eV on Co)", "starting_structure": "a calculated one from the Alexandria database"}, "ground_state": {"method": "r²SCAN+U+rVV10", "program": "dft", "energy_above_hull_meV_per_atom": 47, "magnetic_order": "antiferromagnetic"}, "notes_on_the_results": {"notes": ["By Löwdin's projections, Br1's p orbital along the axis of Vzz holds 1.77 electrons, and the two across it 1.95 each on average; Br2's p orbital along the axis of Vzz holds 1.76 electrons, and the two across it 1.94 each on average; Br3's p orbital along the axis of Vzz holds 1.77 electrons, and the two across it 1.92 each on average. These counts move charge from anions to cations, so they compare only between sites with like neighbours, and to about 0.03 electron. In our tests an imbalance of under 0.2 electron followed the gradient poorly.", "Where the asymmetry is near 1, Vzz's sign and axis say little.", "The remaining notes are on the crystal's structure and ground state.", "The crystal's relaxation moved far from the starting structure.", "The electrons with a U may settle in several states, and this is the lowest that a search found in this cell."]}, "run_times": {"this_property": ["r²SCAN+U+rVV10 single point with electric field gradients (20 atoms, 60 k-points, spin-polarised): 82 s on 16 vCPUs (Intel Xeon).", "r²SCAN+U+rVV10 single point (20 atoms, 60 k-points, spin-polarised): 2.5 min on 16 vCPUs (Intel Xeon).", "Together these used 62 vCPU-minutes."]}}